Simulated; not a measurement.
{"conductor": "TiSi2 (C54)", "space_group": "Fddd", "boundary": "(011) twin boundary", "disorientation_deg": 88, "guest": "Mo in place of Si", "series": ["The resistance that guests add to the (011) twin boundary of TiSi2 (C54)", "The resistance that Mo adds to conductors' grain boundaries"], "method": "Landauer transmission at zero bias between two semi-infinite perfect crystals, from plane-wave PAW DFT in our DFT code, in r²SCAN, PBEsol and LAK (the meta-GGA of Lebeda, Aschebrock and Kümmel), all on one structure. The junction's potential comes from a slab of 98 atoms, with about 15 Å or more of each crystal, k-points that span 38 Å or more, a Gaussian smearing of 0.1 eV and no search for lower electronic states. Each crystal's potential comes from a bulk run of its own. The plane waves fade out smoothly around 450 eV in r²SCAN, 330 eV in PBEsol and 570 eV in LAK. The conductance per area, G, is averaged over the electrons' energies at 300 K, with the atoms at rest, and is summed over 1,289 inequivalent k-points in r²SCAN, which the program refined. With G₁ and G₂ the perfect crystals' ballistic conductances, the specific resistance is 1/G − (1/G₁ + 1/G₂)/2, a formula that takes the arriving electrons' directions to be randomised. 1 fΩ m² is 10⁻¹⁵ Ω m². Those sizes and methods are of the cell with 3.53 guests per nm². The clean boundary has the same cutoffs, in its own repeat.", "structure_found_by": "The clean boundary is flat, ordered and at 0 K. 1,394 trials on interatomic potentials, ranked by the learned potential PET-MAD, proposed its forms, at the crystal's own composition. r²SCAN relaxed the best in a periodic bicrystal, whose boundaries are about 12 Å apart, and this is the lowest that ended soundly, or the simplest that ties with it. It was then set between two perfect crystals at r²SCAN's lattice, which were held at the offset of that bicrystal's grains, and r²SCAN relaxed the 19 Å between them again, in a slab with about 7 Å or more of each. At 0.88 guests per nm², a learned potential proposed the guest's sites, r²SCAN relaxed 3 of them, and the lowest sound one was taken. Each denser cell starts from that site in a smaller repeat, with no new search, so it needn't be the lowest form at its coverage, and whether it would form wasn't calculated. Every cell was relaxed as a bicrystal with guests at one of its two boundaries, whose grains could part and slide, and then between perfect crystals as the clean one was. The guests are an ordered array, and not a random one. The dilute guest had no moment over 0.1 μB, so no cell has spin.", "tests": "On 15 ordered grain boundaries in 11 conductors, 25 Å of each crystal in the slab changed the resistance by at most 0.5%. Relaxing a region about 10 Å thicker around each of those boundaries changed its resistance by at most 2%. As a second code, SIESTA with TBtrans repeated 200 of our smaller ordered boundaries in PBEsol, on the same structures and by the same formula. Of those, 95 had a guest, and 183 were drawn at random. It gave no result on 2 more. Our DFT code's whole resistance differed from SIESTA's by a median 1.3%, and by at most 20%. In seven null tests, in which the guest was the host's own atom in a shaken supercell, the resistance came within 1.5% of the clean boundary's, and our margin for a real change is twice that. Without the refined run, what the guests add in the main method moved by a median 0.2% of the clean boundary's resistance, and by at most 3%, in 51 cells of 19 cases. A null test at copper's coherent twin was then 3.6% off, so without that run the margin is 7% at a boundary that reflects under a tenth.", "lab_check": "We found no usable measurement of what a known amount of an impurity adds to a boundary's resistance. On elemental metals' clean boundaries this method missed its lab check, as in earlier studies, since real polycrystals resisted up to several times as much.", "the_dilute_site": {"about": "In r²SCAN, PBEsol and RPBE, on r²SCAN's structures, scaled to each method's lattice, at a fixed length and at 0 K. A negative energy favours the boundary over the guest's lowest such site in the bulk. In 20 tests, twice the area moved such an energy by about 0.04 eV on average (3 to 6% of the mean size), and by 0.2 eV at most. The lab check above isn't of these energies.", "sort": "in place of Si", "distance_from_the_boundary's_plane_A": 1.33, "segregation_energy_eV": {"r²SCAN": -0.36, "PBEsol": -0.36, "RPBE": -0.37}}, "by_coverage": [{"guests_per_nm2": 0.88, "guests'_spacing_along_their_rows_and_between_those_A": [11.2, 10.1], "doubts": ["Some of these results are doubtful; see the notes after them."], "results": {"r²SCAN": {"specific_resistance_fOhm_m2": 1.09, "conductance_per_fOhm_m2": 0.3672, "perfect_crystal's_ballistic_conductance_per_fOhm_m2": 0.612, "percent_of_channels_reflected": 40.0, "program's_estimate_of_the_k_sum's_error_in_the_conductance_percent": 0.8}, "PBEsol": {"specific_resistance_fOhm_m2": 1.06, "conductance_per_fOhm_m2": 0.3709, "perfect_crystal's_ballistic_conductance_per_fOhm_m2": 0.612, "percent_of_channels_reflected": 39.3, "program's_estimate_of_the_k_sum's_error_in_the_conductance_percent": 0.7}, "LAK": {"specific_resistance_fOhm_m2": 1.07, "conductance_per_fOhm_m2": 0.3709, "perfect_crystal's_ballistic_conductance_per_fOhm_m2": 0.616, "percent_of_channels_reflected": 39.7, "program's_estimate_of_the_k_sum's_error_in_the_conductance_percent": 0.8}}, "clean_boundary's_specific_resistance_fOhm_m2": {"r²SCAN": 0.826, "PBEsol": 0.783, "LAK": 0.814}, "added_resistance_fOhm_m2": {"r²SCAN": 0.263, "PBEsol": 0.277, "LAK": 0.257}, "added_as_percent_of_the_clean": {"r²SCAN": 32, "PBEsol": 35, "LAK": 32}, "agreement": "All 3 methods with a value have it raise the resistance, by 32% to 35%.", "in_r²SCAN": {"guest's_neighbours_within_1.25_times_its_shortest_bonds_A": {"Si": [2.46, 2.56, 2.59, 2.64, 2.84, 3.01], "Ti": [2.55, 2.58, 2.63, 2.91, 2.94]}, "widening_over_the_clean_boundary_A": 0.04, "grains'_slide_from_the_start_A": 0.03, "largest_change_in_a_distance_under_3.5_A_from_the_start_A": 0.01, "guest's_Bader_charge_e": -0.15}, "notes_on_the_results": {"doubts": ["In r²SCAN and PBEsol and LAK this cell or the clean one lacks the second, refined self-consistent run, so their difference is less sure."]}}, {"guests_per_nm2": 3.53, "guests'_spacing_along_their_rows_and_between_those_A": [4.8, 5.9], "doubts": ["Some of these results are doubtful; see the notes after them."], "results": {"r²SCAN": {"specific_resistance_fOhm_m2": 1.68, "conductance_per_fOhm_m2": 0.3019, "perfect_crystal's_ballistic_conductance_per_fOhm_m2": 0.611, "percent_of_channels_reflected": 50.6, "program's_estimate_of_the_k_sum's_error_in_the_conductance_percent": 0.7}, "PBEsol": {"specific_resistance_fOhm_m2": 1.67, "conductance_per_fOhm_m2": 0.3025, "perfect_crystal's_ballistic_conductance_per_fOhm_m2": 0.611, "percent_of_channels_reflected": 50.5, "program's_estimate_of_the_k_sum's_error_in_the_conductance_percent": 0.7}, "LAK": {"specific_resistance_fOhm_m2": 1.66, "conductance_per_fOhm_m2": 0.3044, "perfect_crystal's_ballistic_conductance_per_fOhm_m2": 0.615, "percent_of_channels_reflected": 50.5, "program's_estimate_of_the_k_sum's_error_in_the_conductance_percent": 0.7}}, "clean_boundary's_specific_resistance_fOhm_m2": {"r²SCAN": 0.826, "PBEsol": 0.783, "LAK": 0.814}, "added_resistance_fOhm_m2": {"r²SCAN": 0.85, "PBEsol": 0.885, "LAK": 0.845}, "added_as_percent_of_the_clean": {"r²SCAN": 103, "PBEsol": 113, "LAK": 104}, "agreement": "All 3 methods with a value have it raise the resistance, by 103% to 113%.", "in_r²SCAN": {"guest's_neighbours_within_1.25_times_its_shortest_bonds_A": {"Si": [2.46, 2.57, 2.6, 2.62, 2.92, 3.06], "Ti": [2.55, 2.57, 2.67, 2.88, 2.99]}, "widening_over_the_clean_boundary_A": 0.14, "grains'_slide_from_the_start_A": 0.16, "largest_change_in_a_distance_under_3.5_A_from_the_start_A": 0.17, "guest's_Bader_charge_e": -0.19}, "notes_on_the_results": {"doubts": ["In r²SCAN and PBEsol and LAK this cell or the clean one lacks the second, refined self-consistent run, so their difference is less sure."]}}], "the_boundary": {"about": "In r²SCAN, for the clean boundary in the periodic bicrystal. A bond joins unlike atoms within 3.47 Å. An atom is disturbed if its neighbours lie, as a root mean square, over a tenth of the shortest bond from their places in either grain.", "lattice_constants_A": [4.779, 8.228, 8.521], "energy_J_m2": 0.273, "excess_volume_A3_per_A2": 0.12, "repeat's_area_A2": 28.3, "the_boundary's_plane_is": "a mirror", "disturbed_atoms_per_nm2": 35.3, "net_bonds_missing_per_nm2": 0.0, "shortest_distances_A": {"bicrystal": {"Si–Si": 2.31, "Si–Ti": 2.48, "Ti–Ti": 3.18}, "bulk": {"Si–Si": 2.52, "Si–Ti": 2.55, "Ti–Ti": 3.19}}}, "structure_at_3.53_guests_per_nm2": {"guest's_place_among_the_atoms_between_counted_from_0": 16, "repeat_in_the_plane_A": [[4.7789, 0.0, 0.0], [0.0, 5.9227, 0.0]], "lower_crystal": {"fills_the_heights_below_A": 2.52, "vectors_A": [[-4.7789, 0.0, 0.0], [0.0, -5.9227, 0.0], [2.3894, 2.8576, 2.9596]], "atoms_A": [["Ti", 4.173, 1.486, 5.96], ["Ti", 2.979, 1.589, 3.001], ["Si", 1.784, 0.764, -0.921], ["Si", 1.784, 2.622, 1.003], ["Si", 2.979, -0.339, 1.003], ["Si", 2.979, 3.518, 4.998]]}, "atoms_between_A": [["Ti", 1.784, 4.551, 3.001], ["Ti", 2.981, 1.587, 3.001], ["Si", 4.178, 5.478, 3.961], ["Si", 0.585, 2.519, 3.963], ["Si", 2.983, 3.514, 4.996], ["Si", 1.773, 0.557, 4.999], ["Ti", 4.18, 1.491, 5.97], ["Ti", 0.582, 4.447, 5.98], ["Si", 1.781, 2.397, 6.872], ["Si", 2.99, 5.354, 6.886], ["Si", 0.582, 0.504, 8.007], ["Si", 4.164, 3.433, 8.042], ["Ti", 2.996, 1.312, 8.854], ["Ti", 1.79, 4.387, 8.897], ["Si", 4.237, 5.216, 9.992], ["Si", 0.66, 2.265, 10.019], ["Mo", 3.041, 3.059, 10.709], ["Si", 1.977, 0.199, 10.878], ["Ti", 0.721, 4.122, 12.042], ["Ti", 4.26, 1.139, 12.106], ["Si", 3.079, 3.197, 13.162], ["Si", 1.89, 0.225, 13.225], ["Si", 0.714, 2.237, 14.083], ["Si", 4.294, 5.162, 14.108], ["Ti", 3.123, 1.304, 15.102], ["Ti", 1.911, 4.257, 15.109], ["Si", 0.722, 0.377, 16.048], ["Si", 4.318, 3.332, 16.061], ["Si", 3.12, 5.291, 17.095], ["Si", 1.921, 2.324, 17.096], ["Ti", 0.728, 4.362, 18.054], ["Ti", 4.314, 1.399, 18.056], ["Si", 3.12, 3.428, 19.017], ["Si", 1.922, 0.469, 19.016], ["Si", 4.313, 5.394, 20.049], ["Si", 0.729, 2.432, 20.05], ["Ti", 3.119, 1.503, 21.013], ["Ti", 1.922, 4.465, 21.012]], "upper_crystal": {"fills_the_heights_above_A": 21.494, "vectors_A": [[4.7789, 0.0, 0.0], [0.0, 5.9227, 0.0], [-2.3894, -2.8576, 2.9596]], "atoms_A": [["Ti", 0.729, 4.363, 18.053], ["Ti", 1.923, 4.259, 15.093], ["Si", 3.118, 5.084, 11.172], ["Si", 3.118, 3.227, 13.096], ["Si", 1.923, 6.188, 13.096], ["Si", 1.923, 2.331, 17.091]]}}, "run_times": ["r²SCAN relaxation between two leads, in our DFT code (66 atoms): 9 s on one H200.", "r²SCAN relaxation of a bicrystal and its third vector, in our DFT code (192 atoms): 118 s on 32 vCPUs (AMD EPYC).", "r²SCAN relaxation of a bicrystal and its third vector, in our DFT code (192 atoms): 12 s on one H200.", "r²SCAN relaxation between two leads, in our DFT code, 2 runs (66 to 264 atoms): 37 to 494 s each on 32 vCPUs (AMD EPYC, Intel Xeon).", "r²SCAN transmission in our DFT code (392 atoms): 579 s on one H100.", "PBEsol transmission in our DFT code (392 atoms): 487 s on one H100.", "LAK transmission in our DFT code (392 atoms): 768 s on one H100.", "r²SCAN transmission in our DFT code, 2 runs (98 atoms): 325 to 870 s each on 32 vCPUs (AMD EPYC).", "PBEsol transmission in our DFT code, 2 runs (98 atoms): 476 to 1,340 s each on 32 vCPUs (Intel Xeon).", "LAK transmission in our DFT code, 2 runs (98 atoms): 999 to 1,517 s each on 32 vCPUs (AMD EPYC, Intel Xeon).", "r²SCAN relaxation of a bicrystal and its third vector, in our DFT code, 2 runs (48 atoms): 20 to 33 s each on 16 vCPUs (AMD EPYC)."]}